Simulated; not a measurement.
{"formula": "SrCa2Ag2Ge2", "space_group": "R-3m", "property": "relaxed structure and formation energy", "method": {"name": "r²SCAN", "program": "dft", "known_error": "On alloys and other crystals with few anions or none in our tests, it missed measured formation enthalpies by 0.05 eV per atom and volumes by 1.5% on average. Its competing phases and elements may have used any of our builds. Put on one zero, their energies agreed within 0.13 meV per atom in nine of ten, but about one magnetic run in fifty ended in another state."}, "notes": ["A learned potential took the relaxation's first steps, and DFT finished it. No distortion of lower symmetry was looked for, except any that an order of spins or orbitals brings, so the crystal may be unstable against one.", "The hull is built from a list of measured and predicted phases of these elements, in the same method. Most of those were relaxed by a learned potential and then loosely by DFT, which in a few left the potential's cell as it was.", "In our tests the cohesive energies of 22 transition metals missed by 0.4 eV per atom on average, and a compound carries its elements' errors in proportion.", "The states at the Fermi level are averaged over about 0.1 eV.", "The formation energy is relative to fcc Sr (ferromagnetic in r²SCAN, unlike the real metal; the moments lower that metal by about 8 meV per Sr atom), fcc Ca, fcc Ag and diamond Ge.", "Our list of phases has no other structure of this formula, so none was compared."], "values": {"formation_energy_eV_per_atom": -0.522, "energy_above_hull_meV_per_atom": 33, "cohesive_energy_eV_per_atom": 3.3, "band_gap_eV": 0.0, "states_at_fermi_level_per_eV_per_atom": 0.12, "unenhanced_sommerfeld_coefficient_mJ_per_K2_per_mol_of_atoms": 0.29, "density_g_per_cm3": 4.94, "volume_Å3_per_atom": 25.38, "magnetic_order": "none", "dimensions_of_bonding": 3, "is_polar": false, "nearest_neighbours_Å": {"Ag–Ge": 2.72, "Ca–Ge": 2.99, "Sr–Ag": 3.44}, "neighbours": {"Sr": "6 Ag at 3.44 Å, 6 Ge at 3.57 Å and 2 Ca at 3.57 Å", "Ca": "4 Ge (3 at 2.99 and 1 at 3.42 Å), 3 Ag at 3.08 Å, 3 Ca at 3.47 Å and 1 Sr at 3.57 Å", "Ag": "3 Ge at 2.72 Å, 3 Ca at 3.08 Å and 3 Sr at 3.44 Å", "Ge": "3 Ag at 2.72 Å, 4 Ca (3 at 2.99 and 1 at 3.42 Å) and 3 Sr at 3.57 Å"}, "lowest_mixture_of_other_formulas": [{"formula": "CaGe", "space_group": "Cmcm", "share_of_atoms": 0.571, "formation_energy_eV_per_atom": -0.757, "structure_is_from": "the Materials Project"}, {"formula": "SrAg2", "space_group": "Imma", "share_of_atoms": 0.429, "formation_energy_eV_per_atom": -0.287, "structure_is_from": "the Materials Project"}], "energy_above_that_mixture_meV_per_atom": 33}, "structure": {"cell": {"a": 4.696, "c": 27.908}, "sites": [["Sr", "3a", 0, 0, 0], ["Ca", "6c", 0, 0, 0.1279], ["Ag", "6c", 0, 0, 0.4091], ["Ge", "6c", 0, 0, 0.2503]], "relaxed_in": "r²SCAN", "before_relaxation": {"source": "a calculated one from the Alexandria database", "space_group": "R-3m", "cell": {"a": 4.726, "c": 28.113}, "sites": [["Sr", "3a", 0, 0, 0], ["Ca", "6c", 0, 0, 0.128], ["Ag", "6c", 0, 0, 0.4087], ["Ge", "6c", 0, 0, 0.2509]]}}, "notes_on_the_results": {"notes": ["No moments survive from a start with parallel spins.", "It has no gap, as the valence and conduction bands overlap, by at least 0.22 eV."]}, "run_times": {"relaxation_and_ground_state": ["The learned potential PET-MAD, first guess at the structure, which DFT may not use (7 atoms): 14 s on 4 vCPUs (AMD EPYC).", "r²SCAN single point, 4 runs (7 atoms): from 10 s (242 k-points, light settings) to 21 s (578 k-points) on 4 vCPUs (Intel Xeon), summing to 58 s.", "r²SCAN relaxation (7 atoms, 256 k-points, 5 steps): 24 s on 4 vCPUs (Intel Xeon).", "r²SCAN single point with band energies, 2 runs (7 atoms, 338 k-points): 7 s (bands at 154 k-points) and 16 s (bands at 522 k-points) on 16 vCPUs (AMD EPYC).", "r²SCAN single point with band energies (7 atoms, 338 k-points, bands at 15 k-points): 13 s on 4 vCPUs (AMD EPYC).", "Together these used 13 vCPU-minutes."]}}